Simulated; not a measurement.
{"formula": "KHF2", "space_group": "I4/mcm", "property": "point defect", "of": {"defect": "Sr on K's site"}, "method": {"name": "HSE06 supercell at one k-point, with the atoms held where r²SCAN left them after a search in PBEsol, and corrected for its size", "program": "VASP 6.6.1, with our DFT code for the band gap and the permittivities, and pydefect 0.10.1 for the correction"}, "notes": ["Charges from +1 to −1 were calculated, in a supercell of 64 atoms whose images lie 10.4 Å apart. There, at one mean-value k-point, away from Γ, VASP relaxed eleven defect structures with PBEsol, and then, with r²SCAN, the best at each charge that the defect held. A relaxation stops, often at its first step in the second functional, once it is predicted to gain under 4 meV more in the first or 8 meV in the second, and that gain is counted. One that runs out of steps may have up to 50 meV left. The size correction (after Kumagai and Oba) uses a static permittivity of 4.5 to 6.9 by axis.", "Only the nearest neighbours are listed, so longer bonds may be left out.", "The remaining notes are on the crystal's structure and ground state.", "The gap of a halide in r²SCAN is typically 25 to 35% too narrow, by our tests."], "caution": "Some of these results are doubtful; see the notes after them.", "values": {"host_band_gap_eV": 9.4, "stable_charges": [1, 0], "transition_levels": [{"charges": "+1/0", "above_valence_band_eV": 9.18, "below_conduction_band_eV": 0.22, "kind": "shallow donor"}]}, "structure": {"cell": {"a": 5.615, "c": 6.731}, "sites": [["K", "4a", 0, 0, 0.25], ["H", "4d", 0, 0.5, 0], ["F", "8h", 0.1434, 0.6434, 0]], "relaxed_in": "r²SCAN", "starting_structure": "a measured one from the Crystallography Open Database"}, "ground_state": {"method": "r²SCAN", "program": "our DFT code", "energy_above_hull_meV_per_atom": 0, "magnetic_order": "none"}, "notes_on_the_results": {"notes": ["VASP then ran HSE06 on two of the defect's structures and on the perfect cell, with the atoms held. Those are the states that were stable in r²SCAN or might become so, and the hybrid hasn't tested any other charge. The valence-band top is the perfect cell's highest level, moved by r²SCAN's step from its k-point to the true top, and the gap of 9.4 eV is HSE06's by our DFT code.", "As the Fermi level rises through the gap, the defect's charge goes from +1 to 0. (+1/0) is shallow: no deeper state of its electron was found, and a hydrogen-like model with a calculated band mass of 0.57 free-electron masses binds it by roughly 0.22 eV. No negative state was found to be stable in the gap.", "Counting from the valence-band top, the study from r²SCAN's energies, in the same gap, has (+1/0) shallow, about 0.22 eV from the conduction-band bottom by a hydrogen-like model.", "At a charge of +1, it has 8 F at 2.51 to 2.55 Å and 8 H at 3.18 to 3.22 Å, where K had 8 F at 2.74 Å and 8 H at 3.27 Å.", "In HSE06 some of the charge is in a band at a charge of 0, so that state is left out.", "At a charge of −1 the extra electrons spread widely from each of the search's usual starting structures that settled in PBEsol, whose conduction band lies too low. So four distorted starting structures were relaxed again at a k-point where that band lies 0.76 eV higher. The lowest structure that kept those electrons localised was relaxed in r²SCAN at the usual k-point, but gave no such state there. A DX centre isn't ruled out.", "These further numbers aren't settled. A state at a charge of 0 isn't counted, since some of the charge is in a band. If it is counted, then by HSE06's own states, at +1 and 0, (+1/0) lies 0.07 eV below the conduction-band bottom. The energy of so spread an electron depends on the cell. At its one k-point, the perfect crystal's lowest empty level lies 0.45 eV above the conduction-band bottom, and the electron gains up to 0.15 eV by exchange with itself.", "A shallow level's depth isn't the hybrid's own, since the model takes its mass and permittivity from the study in r²SCAN. HSE06 often makes so wide a gap too narrow, by a few tenths of an eV or, in the widest, by over 2 eV, so levels may lie further from one edge or both than is given, and one just inside the true gap may be missed."], "on_the_method": {"known_error": "Twenty donors' levels were 0.13 eV from measured ones on average, but the eight deeper than 0.1 eV were 0.3 off and the worst 1.2."}}, "run_times": {"this_property": ["Our DFT code, r²SCAN single point (8 atoms, 5×5×5 k-mesh): 5 s on 4 vCPUs (AMD EPYC).", "Our DFT code, HSE06 single point with band energies, 2 runs (8 atoms, 75 k-points): 11 s (bands at 1 k-point) and 13 s (bands at 2 k-points) on 16 vCPUs (AMD EPYC).", "Our DFT code, r²SCAN single point with band energies (8 atoms, 6×6×6 k-mesh, bands at 4 k-points): 6 s on 4 vCPUs (AMD EPYC).", "Our DFT code, r²SCAN DFPT Γ-point phonons, permittivity and Born charges with their ground state (8 atoms, 5×5×5 k-mesh, further k-points of its own for the field's response): 14 s on 16 vCPUs (AMD EPYC).", "pydefect, finite-size charge corrections, 13 runs: 2 to 3 s each on 4 vCPUs (AMD EPYC), summing to 35 s.", "Its runs, timed or not, include those on the perfect crystal, and the semilocal search for the defect's structures."]}}